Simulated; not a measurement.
{"formula": "BaSr3Ge2", "space_group": "Pmc2_1", "property": "second-order optical susceptibility", "method": {"name": "r²SCAN perturbation theory to third order, for the electrons at low frequency with the ions held", "program": "The DFT code, with our own scripts for the figures over directions", "known_error": "The error of these figures isn't known, since our tests against measurement counted no such run."}, "notes": ["The response has local fields but no excitons, and keeps r²SCAN's own gap, which is about 0.4 eV on its k-mesh, though a mesh can miss the band edges."], "caution": "Some of these results are doubtful; see the notes after them.", "structure": {"cell": {"a": 5.222, "b": 9.624, "c": 8.385}, "sites": [["Ba", "2a", 0, 0.076, 0], ["Sr", "2a", 0, 0.3323, 0.3714], ["Sr", "2b", 0.5, 0.1735, 0.6665], ["Sr", "2b", 0.5, 0.4254, 0.0426], ["Ge", "2a", 0, 0.3538, 0.7575], ["Ge", "2b", 0.5, 0.1523, 0.2777]], "relaxed_in": "r²SCAN", "starting_structure": "a calculated one from the Alexandria database"}, "values": {"powder_d_pm_per_V": null, "largest_d_with_pump_and_harmonic_polarised_alike_pm_per_V": null}, "ground_state": {"method": "r²SCAN", "program": "dft", "energy_above_hull_meV_per_atom": 4, "magnetic_order": "none"}, "notes_on_the_results": {"notes": ["This run failed a check, so its figures are only in these notes, as calculated, and aren't given as values. In r²SCAN the least direct gap is only 0.37 eV, under our limit of 0.7 eV, below which a response of third order depends strongly on the gap, and may not be converged.", "d = χ⁽²⁾/2 in pm/V, with x, y and z along a, b and c: d₃₃ = −248, d₃₂ = −55.0, d₃₁ = −33.2, and symmetry gives the rest.", "Kurtz and Perry's root mean square over orientations, as for a powder, is 126 pm/V. With the pump and its harmonic polarised alike, d reaches 248 pm/V, along c.", "The electrons' refractive index at low frequency is 3.802 for light polarised along a, 3.606 along b and 3.762 along c. Miller's ratio, the powder's d over the cube of the mean susceptibility of 12.9, is 0.059 pm/V. The run bounds its own numerical error at 2.03 pm/V in an entry of d.", "The remaining notes are on the crystal's structure and ground state.", "In r²SCAN, a gap as narrow as this crystal's is often half the real one, or less."]}, "run_times": {"this_property": ["r²SCAN DFPT Raman tensors and χ⁽²⁾ with their ground state (12 atoms, 45 k-points, 325-point k-mesh for the density and further k-points of its own for the field's response): 9.9 min on 16 vCPUs (AMD EPYC)."]}}